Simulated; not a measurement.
{"formula": "La2Zn5Ge", "space_group": "Cmcm", "property": "plasma frequency and Fermi velocity", "method": {"name": "r²SCAN", "program": "The DFT code and BoltzTraP2 26.3.1", "known_error": "In our tests on 28 metals, its plasma frequencies missed the measured ones by 13% in the median and were mostly too high, most of all in the magnets Fe and FeSn, at 1.7 and 2.6 times the measured."}, "notes": ["BoltzTraP2 interpolated the bands from 308 irreducible k-points. The sums over the Fermi surface are at 300 K, without spin–orbit coupling. The plasma frequency is Drude's, unscreened. All electrons are taken to have one mean free path λ, which isn't calculated. Correlations that make electrons heavier are left out."], "values": {"plasma_frequency_eV": 2.75, "rms_fermi_velocity_1e5_m_per_s": 3.43, "resistivity_times_mean_free_path_1e-16_ohm_m2": 26.5, "lowest_plasma_frequency_eV": 2.09, "highest_plasma_frequency_eV": 3.32, "resistivity_times_mean_free_path_along_best_axis_1e-16_ohm_m2": 18.9, "resistivity_times_mean_free_path_along_worst_axis_1e-16_ohm_m2": 40.1}, "structure": {"cell": {"a": 4.495, "b": 16.336, "c": 8.9}, "sites": [["La", "4a", 0, 0, 0], ["La", "4c", 0, 0.206, 0.25], ["Zn", "4c", 0, 0.404, 0.25], ["Zn", "8f", 0, 0.1846, 0.6082], ["Zn", "8f", 0, 0.3475, 0.5179], ["Ge", "4c", 0, 0.5583, 0.25]], "relaxed_in": "r²SCAN", "starting_structure": "a calculated one from the Alexandria database"}, "ground_state": {"method": "r²SCAN", "program": "dft", "energy_above_hull_meV_per_atom": 0, "magnetic_order": "none"}, "notes_on_the_results": {"notes": ["The plasma frequency is 3.32 eV along a, 2.69 along c and 2.09 along b, with a root mean square of 2.75. On their own k-mesh, these sums have 0.50 states per eV and atom at the Fermi level.", "The resistivity times λ is 18.9 × 10⁻¹⁶ Ω m² along a, 28.5 along c and 40.1 along b, with a harmonic mean of 26.5."]}, "run_times": {"this_property": ["r²SCAN single point with band energies, 5 runs (16 atoms, 160 k-points): from 18 s (bands at 64 k-points) to 39 s (bands at 133 k-points) on 16 vCPUs, summing to 2.3 min.", "BoltzTraP2, band interpolation and Boltzmann transport, 3 runs (16 atoms, 6 bands): from 4 s (64 irreducible k-points) to 5 s (308 irreducible k-points) on 4 vCPUs (AMD EPYC), summing to 13 s.", "Together these used 37 vCPU-minutes."]}}